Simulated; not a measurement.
{"material": "amorphous ZrO₂", "defect": "Sn in place of Zr", "method": "These results are calculated by density functional theory, in the hybrid HSE06 unless a key names another functional. The film is modelled by 6 periodic cells, with no surface, which were chosen from 12 for a low energy and a wide gap. First the learned potential PET-MAD-S 1.6 quenched them from the melt at about 70 K/ps, with springs to keep hot anions from pairing. r²SCAN then aged each by keeping whichever of over 100 local disturbances lowered it, and r²SCAN+rVV10 relaxed it to zero stress. Plain r²SCAN then relaxed its atoms once more. Each site is a random Zr atom of a cell. The film only relaxes about the defect, and isn't melted or annealed with it, so an impurity that was there during growth may be bonded otherwise. Our plane-wave PAW DFT code relaxed each charge at fixed volume and spin, first in r²SCAN (500 eV) from distorted starts and from the neighbouring charges' structures, and then in HSE06 (450 eV) from the best of those, at Γ. Spin–orbit coupling and zero-point motion are left out. Charged cells have Kumagai and Oba's correction, and vertical levels that of Gake et al., both in our own code, with the film's dielectric constants from perturbation theory in r²SCAN, at Γ in one to three of its cells.", "known_error": "In our tests, mostly on vacancies, H and main-group guests in oxides and nitrides, a site's thermodynamic level in HSE06 moved by 0.05 eV in VASP at the same structures (root mean square), by 0.2 in a cell four times as large, and by 0.2 with 60% more starts, which moved a mean of six sites by 0.1. Most hardly moved, and a few by 1 eV or more. Those starts moved HSE06's vertical levels by 0.4 eV, and formation energies in both HSE06 and r²SCAN by 0.2, apart from two sites in Si₃N₄. Where we compared them, HSE06's gaps of such cells lay from about 1.5 eV under measured ones (SiO₂ and AlN) to about 1 over (Nb₂O₅), so whether a level near an edge is in a real film's gap isn't settled.", "check_against_measurements": "In HSE06, eleven vertical levels in amorphous oxides were 0.9 eV from measured absorption, photoemission and detrapping energies (root mean square), which misses our bar of 0.6, though an absorption also has the attraction that these leave out. The error in a change was 1.2 eV, against 2.1 for predicting none. HSE06's thermodynamic levels in two silicate glasses failed against redox potentials in melts: under 80% of pairs were in order, and changes were worse than predicting none. A melt compensates each charge and these cells don't, and the errors follow the defect's charge, by about 1 eV for each unit.", "definitions": "A level is the Fermi level at which two relaxed charges are equal in energy, whatever barrier lies between them. A vertical level keeps the atoms of its first charge, and has no attraction between electron and hole. Each method's edges are its own highest filled and lowest empty levels of the same cell with nothing added. They can be tail states, and they and the film's own traps can lie on the miscoordinated atoms that a fast quench leaves. U is the level at which a charge gains an electron less that at which it loses one. It is given only at sites where every carrier is on or beside the defect, and the spin on the Sn changes in both steps with no bond between anions made or broken, so its mean needn't be the difference of the mean levels. A carrier counts as spread if under about half of it lies in a sphere of 15 atoms' volume. So small a cell can't hold a shallow, hydrogen-like state. A state with no unpaired electron is spin-restricted. Each method has its own state of each charge, which is the lowest that it found, except that one with a spread carrier has to be 0.7 eV lower to count, and one with a carrier trapped elsewhere 0.5 eV. Charges that weren't tried can be lower, as the film itself can trap further carriers. A bond is any contact within 0.45 Å of the covalent radii's sum that no third atom bridges at over 80°. Formation energies have the Fermi level at the method's own valence edge, and exchange atoms with grey Sn and ω-Zr. They leave out what the glass itself gained, where undoing the defect shows a gain. If the Sn held all the change, its formal valence would be the charge plus 4. An atom's spin or share is that in its Voronoi cell.", "charges_tried": ["+1", "0", "−1", "−2"], "site": "4 of 6", "place_angstrom": [5.32, 11.05, 5.41], "bonds_of_the_Zr_that_was_there_in_r2scan": "O at 2.04, O at 2.08, O at 2.13, O at 2.13, O at 2.14, O at 2.14 Å", "the_host_cells_atoms_by_number_of_bonds_in_r2scan": {"O": {"2": 1, "3": 39, "4": 31, "5": 1}, "Zr": {"5": 1, "6": 10, "7": 18, "8": 6, "9": 1}}, "structure_before_relaxing_made_from_the_r2scan_host": {"lattice_angstrom": [[11.041, -0.107, 0.122], [-0.105, 10.782, 0.028], [0.122, 0.026, 10.953]], "positions_angstrom": {"O1": [5.51, 8.08, 8.32], "O2": [8.86, 9.59, 6.84], "O3": [7.61, 2.28, 3.08], "O4": [1.16, 2.98, 8.62], "O5": [11.15, 0.5, 3.02], "O6": [10.38, 8.75, 3.16], "O7": [1.52, 3.02, 2.98], "O8": [6.47, 6.99, 5.69], "O9": [3.62, 4.67, 4.07], "O10": [1.68, 5.75, 6.64], "O11": [10.13, 2.62, 3.97], "O12": [0.01, 10.02, 5.31], "O13": [8.97, 2.96, 6.81], "O14": [3.44, 6.19, 1.74], "O15": [5.95, 10.81, 1.0], "O16": [10.96, 1.45, 0.61], "O17": [1.36, 7.7, 2.43], "O18": [6.65, 10.37, 7.87], "O19": [3.98, 9.47, 10.57], "O20": [6.3, 4.5, 7.44], "O21": [0.98, 7.93, 10.6], "O22": [0.72, 5.46, 1.34], "O23": [4.55, 5.43, 10.55], "O24": [4.47, 9.23, 6.11], "O25": [5.47, 8.26, 1.84], "O26": [9.02, 11.32, 9.09], "O27": [6.74, 1.75, 6.03], "O28": [7.2, 5.17, 1.77], "O29": [3.93, 6.95, 5.13], "O30": [5.68, 6.32, 3.46], "O31": [2.52, 0.99, 10.52], "O32": [7.64, -1.32, 10.39], "O33": [5.76, 2.84, 0.75], "O34": [9.82, 8.29, 8.94], "O35": [1.56, 7.88, 5.03], "O36": [2.75, 9.08, 8.3], "O37": [1.91, 10.08, 1.52], "O38": [4.08, 3.5, 6.29], "O39": [7.22, 4.72, 9.86], "O40": [0.88, 5.55, 4.19], "O41": [8.94, 8.22, 0.98], "O42": [7.56, 8.13, 3.37], "O43": [6.88, 9.59, 5.28], "O44": [6.84, 4.45, 4.73], "O45": [9.06, 0.79, 5.12], "O46": [0.67, 7.89, 7.31], "O47": [8.34, 10.53, 2.71], "O48": [5.5, -0.41, 3.36], "O49": [9.83, 6.15, 10.54], "O50": [5.21, 0.97, 9.47], "O51": [3.99, 3.34, 8.91], "O52": [4.86, 1.91, 4.15], "O53": [9.47, 3.35, 9.7], "O54": [9.57, 6.08, 2.7], "O55": [1.84, 5.56, 9.3], "O56": [7.26, 2.23, 8.6], "O57": [9.19, 7.46, 5.36], "O58": [6.47, 7.07, 10.67], "O59": [8.13, 1.59, 0.54], "O60": [2.18, 0.72, 4.27], "O61": [10.13, 5.5, 7.65], "O62": [3.83, 1.21, 1.72], "O63": [4.37, 0.84, 7.04], "O64": [9.39, 4.86, 4.84], "O65": [3.43, 8.74, 3.34], "O66": [2.5, 3.34, 0.59], "O67": [1.54, 2.87, 5.88], "O68": [10.7, 0.94, 7.19], "O69": [9.55, 3.51, 1.63], "O70": [7.68, 6.7, 8.24], "O71": [0.52, 10.59, 9.18], "O72": [4.08, 5.98, 7.49], "Zr73": [10.72, 9.62, 7.65], "Zr74": [2.8, 7.58, 6.77], "Zr75": [7.3, 9.25, 1.59], "Zr76": [3.0, 2.78, 4.47], "Zr77": [8.45, 4.33, 8.25], "Zr78": [0.15, 6.69, 9.0], "Zr79": [5.44, 2.51, 7.7], "Zr80": [7.26, 0.61, 10.04], "Zr81": [8.38, 7.53, 10.12], "Zr82": [1.66, 1.44, 1.62], "Zr83": [7.89, 3.7, 0.48], "Zr84": [10.78, 4.38, 3.03], "Zr85": [10.85, 1.71, 9.5], "Zr86": [4.04, 9.83, 1.67], "Zr87": [5.87, 1.57, 2.38], "Zr88": [5.1, 5.24, 5.52], "Zr89": [5.41, 8.26, 4.19], "Zr90": [10.85, 6.29, 5.84], "Zr91": [1.23, 9.45, 3.61], "Zr92": [1.96, 9.71, 10.28], "Zr93": [7.88, 6.15, 3.91], "Zr94": [2.4, 4.1, 7.58], "Zr95": [9.0, 9.47, 4.52], "Zr96": [2.4, 5.25, 0.23], "Zr97": [5.48, 6.19, 1.32], "Zr98": [2.59, 6.54, 3.58], "Zr99": [8.26, 3.01, 4.91], "Zr100": [0.26, 1.38, 5.06], "Zr101": [9.49, 1.45, 2.2], "Zr102": [7.15, 8.35, 7.05], "Zr103": [4.1, 2.28, 10.67], "Zr104": [10.69, 7.28, 1.55], "Zr105": [8.44, 0.9, 7.16], "Zr106": [4.62, 9.93, 8.41], "Zr107": [5.67, 6.0, 8.92], "Sn108": [5.32, 11.05, 5.41]}}, "gap_in_hse06_ev": 4.98, "gap_in_r2scan_ev": 3.82, "levels": [{"charges": "+1/0", "above_valence_edge_in_hse06_ev": 0.82, "below_conduction_edge_in_hse06_ev": 4.16, "above_valence_edge_in_r2scan_ev": 0.16, "notes_on_hse06": ["Here a carrier lies mainly on the film's atoms beyond the defect's first neighbours at charge +1, in a trap that the film has anyway or that the defect made."]}, {"charges": "0/−1", "above_valence_edge_in_hse06_ev": 4.05, "below_conduction_edge_in_hse06_ev": 0.93, "above_valence_edge_in_r2scan_ev": 3.21}, {"charges": "−1/−2", "above_valence_edge_in_hse06_ev": 3.13, "below_conduction_edge_in_hse06_ev": 1.85, "above_valence_edge_in_r2scan_ev": 2.38}, {"charges": "0/−2", "above_valence_edge_in_hse06_ev": 3.59, "below_conduction_edge_in_hse06_ev": 1.39, "above_valence_edge_in_r2scan_ev": 2.8}], "vertical_levels": [{"from_charge": "−1", "to_charge": "0", "above_valence_edge_in_hse06_ev": 2.39, "below_conduction_edge_in_hse06_ev": 2.59}, {"from_charge": "−1", "to_charge": "−2", "above_valence_edge_in_hse06_ev": 4.4, "below_conduction_edge_in_hse06_ev": 0.57}, {"from_charge": "−2", "to_charge": "−1", "above_valence_edge_in_hse06_ev": 1.74, "below_conduction_edge_in_hse06_ev": 3.23}], "u_by_charge_in_hse06_ev": {"−1": -0.93}, "states_in_hse06": [{"charge": "+1", "unpaired_electrons": 1, "carriers": "some trapped elsewhere in the film", "lowest_of_the_charges_tried_at_fermi_levels": "below 0.82 eV", "formation_energy_in_r2scan_ev": 5.65, "correction_included_in_hse06_ev": 0.07, "bonds_of_the_added_Sn": "O at 1.99, O at 2.02, O at 2.02, O at 2.05, O at 2.08 Å", "atoms_with_most_spin": [{"atom": "O6", "spin": 0.65, "from_the_added_atom_angstrom": 5.7, "bonds": "Zr at 2.11, Zr at 2.27, Zr at 2.28 Å"}, {"atom": "O17", "spin": 0.3, "from_the_added_atom_angstrom": 5.2, "bonds": "Zr at 2.04, Zr at 2.09, Zr at 2.11 Å"}], "other_minima": [{"uncorrected_energy_over_this_in_hse06_ev": 0.25, "unpaired_electrons": 1}, {"uncorrected_energy_over_this_in_hse06_ev": 0.75, "unpaired_electrons": 1, "carriers": "on or beside the defect"}], "unpaired_electrons_tried_in_either_method": [1], "starts": {"HSE06": 4, "r²SCAN": 11}, "largest_force_ev_per_angstrom": 0.039, "relaxed_positions_of_atoms_that_moved_over_0.15_angstrom": {"O5": [11.3, 0.51, 3.08], "O6": [10.41, 8.76, 3.01], "O9": [3.66, 4.82, 4.02], "O14": [3.39, 6.35, 1.73], "O15": [6.0, 10.81, 1.15], "O17": [1.13, 7.71, 2.54], "O24": [4.32, 9.25, 6.08], "O43": [6.94, 9.44, 5.31], "O47": [8.49, 10.46, 2.71], "O48": [5.33, -0.33, 3.52], "O52": [4.61, 2.04, 4.12], "O60": [2.34, 0.53, 4.53], "Zr76": [2.87, 3.09, 4.43], "Zr79": [5.49, 2.52, 7.56], "Zr104": [10.65, 7.18, 1.39], "Sn108": [4.13, 11.05, 5.18]}}, {"charge": "0", "unpaired_electrons": 0, "lowest_of_the_charges_tried_at_fermi_levels": "above 0.82 eV and below 3.59 eV", "formation_energy_in_r2scan_ev": 5.8, "bonds_of_the_added_Sn": "O at 1.99, O at 2.01, O at 2.02, O at 2.05, O at 2.09 Å", "other_minima": [{"uncorrected_energy_over_this_in_hse06_ev": 0.13, "unpaired_electrons": 0}], "unpaired_electrons_tried_in_either_method": [0], "starts": {"HSE06": 2, "r²SCAN": 11}, "largest_force_ev_per_angstrom": 0.038, "relaxed_positions_of_atoms_that_moved_over_0.15_angstrom": {"O9": [3.67, 4.81, 4.03], "O24": [4.27, 9.25, 6.1], "O28": [7.08, 5.06, 1.68], "O43": [6.93, 9.4, 5.33], "O48": [5.35, -0.33, 3.52], "O52": [4.61, 2.03, 4.12], "O60": [2.31, 0.55, 4.5], "Zr76": [2.88, 3.08, 4.43], "Zr79": [5.49, 2.5, 7.55], "Zr93": [7.94, 6.2, 4.05], "Sn108": [4.09, 11.02, 5.14]}}, {"charge": "−1", "unpaired_electrons": 1, "carriers": "on or beside the defect", "formation_energy_in_r2scan_ev": 9.01, "correction_included_in_hse06_ev": 0.08, "bonds_of_the_added_Sn": "O at 2.04, O at 2.10, O at 2.15, O at 2.23, O at 2.44 Å", "atoms_with_most_spin": [{"atom": "Sn108", "spin": 0.37}, {"atom": "O24", "spin": 0.13, "from_the_added_atom_angstrom": 2.1, "bonds": "Sn at 2.15, Zr at 2.18, Zr at 2.23, Zr at 2.57 Å"}, {"atom": "O48", "spin": 0.12, "from_the_added_atom_angstrom": 2.4, "bonds": "Zr at 2.10, Zr at 2.26, Zr at 2.26, Sn at 2.44, Zr at 2.70 Å"}], "other_minima": [{"uncorrected_energy_over_this_in_hse06_ev": 0.11, "unpaired_electrons": 1}], "unpaired_electrons_tried_in_either_method": [1], "starts": {"HSE06": 2, "r²SCAN": 16}, "largest_force_ev_per_angstrom": 0.047, "relaxed_positions_of_atoms_that_moved_over_0.15_angstrom": {"O24": [4.24, 9.15, 6.32], "O28": [7.09, 5.06, 1.69], "O33": [5.81, 2.71, 0.68], "O43": [6.91, 9.42, 5.34], "O52": [4.64, 2.05, 4.01], "O60": [2.25, 0.63, 4.53], "Zr76": [2.91, 3.05, 4.42], "Zr79": [5.47, 2.47, 7.56], "Zr93": [7.93, 6.21, 4.05], "Sn108": [4.09, 10.98, 5.2]}}, {"charge": "−2", "unpaired_electrons": 0, "carriers": "on or beside the defect", "lowest_of_the_charges_tried_at_fermi_levels": "above 3.59 eV", "formation_energy_in_r2scan_ev": 11.39, "correction_included_in_hse06_ev": 0.31, "bonds_of_the_added_Sn": "O at 2.08, O at 2.09, O at 2.25 Å", "unpaired_electrons_tried_in_either_method": [0, 2], "starts": {"HSE06": 2, "r²SCAN": 20}, "largest_force_ev_per_angstrom": 0.01, "relaxed_positions_of_atoms_that_moved_over_0.15_angstrom": {"O9": [3.52, 4.88, 4.19], "O24": [4.2, 9.2, 6.34], "O28": [7.1, 5.05, 1.68], "O33": [5.86, 2.7, 0.6], "O36": [2.71, 8.97, 8.43], "O43": [6.89, 9.44, 5.34], "O48": [5.69, -0.42, 3.15], "O52": [4.81, 2.55, 3.6], "O60": [2.11, 0.55, 4.5], "O63": [4.12, 0.83, 7.33], "Zr76": [3.02, 3.01, 4.35], "Zr93": [7.93, 6.22, 4.06], "Sn108": [4.07, 11.03, 5.36]}}]}